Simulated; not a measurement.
{"formula": "CdSe", "space_group": "R3m", "property": "Seebeck coefficient against doping and temperature", "of": {"carriers": "holes"}, "method": {"name": "Boltzmann equation at a constant relaxation time, on HSE06's bands with spin–orbit coupling, as our own script fitted them to its levels and r²SCAN's", "program": "The DFT code and BoltzTraP2 26.3.1", "known_error": "In our only tests with gaps over 1 eV in r²SCAN, on three oxides and TiCoSb, whose gaps reach 2.2 eV, it fell short of all 14 measured coefficients, typically by a third. Our checks add no k-points between the lines that a note describes, so a value can occasionally be off by several times what they show, above all where many bands cross near an edge, as in a supercell."}, "notes": ["Each mass is that of one parabolic band with as many holes and the same conductivity or Seebeck coefficient.", "The values without an axis are for grains of all orientations side by side.", "While one sign of carrier conducts, the coefficient depends on how the relaxation time changes with energy, and not on its length. The second set of values has scattering in proportion to the density of states, which in doped crystals missed measurements by more, nearly always falling short, and sometimes had the wrong sign.", "Doping only moves the Fermi level in the static crystal's bands, which is crude at 10²¹ per cm³. Phonon drag and polarons are left out, and whether the crystal can be so doped or so heated isn't calculated."], "caution": "Some of these results are doubtful; see the notes after them.", "values": {"net_doping_per_cm3": [1e+18, 1e+19, 1e+20, 1e+21], "seebeck_coefficient_microvolt_per_K": {"300 K": [506, 311, 135, 38], "600 K": [601, 403, 213, 77], "900 K": [659, 462, 268, 114]}, "seebeck_coefficient_with_scattering_by_density_of_states_microvolt_per_K": {"300 K": [437, 249, 95, 11], "600 K": [540, 344, 160, 29], "900 K": [591, 397, 205, 52]}, "seebeck_coefficient_by_axis_microvolt_per_K": {"a": {"300 K": [501, 307, 134, 39], "600 K": [600, 402, 214, 79], "900 K": [661, 463, 271, 118]}, "c": {"300 K": [518, 321, 138, 35], "600 K": [602, 405, 213, 70], "900 K": [656, 458, 264, 104]}}, "conductivity_over_relaxation_time_1e18_per_ohm_m_s": {"300 K": [0.033, 0.33, 3.2, 26], "600 K": [0.031, 0.31, 3.0, 25], "900 K": [0.029, 0.29, 2.8, 24]}, "conductivity_over_relaxation_time_by_axis_1e18_per_ohm_m_s": {"a": {"300 K": [0.034, 0.34, 3.2, 26], "600 K": [0.031, 0.31, 3.0, 26], "900 K": [0.029, 0.29, 2.9, 25]}, "c": {"300 K": [0.031, 0.31, 3.2, 24], "600 K": [0.03, 0.3, 3.0, 24], "900 K": [0.028, 0.28, 2.7, 22]}}, "undoped_seebeck_coefficient_microvolt_per_K": {"900 K": -614}, "undoped_seebeck_coefficient_with_scattering_by_density_of_states_microvolt_per_K": {"900 K": -798}, "undoped_seebeck_coefficient_by_axis_microvolt_per_K": {"a": {"900 K": -605}, "c": {"900 K": -630}}, "undoped_conductivity_over_relaxation_time_1e18_per_ohm_m_s": {"900 K": 0.00067}, "undoped_conductivity_over_relaxation_time_by_axis_1e18_per_ohm_m_s": {"a": {"900 K": 0.00066}, "c": {"900 K": 0.00069}}, "undoped_carriers_of_each_sign_per_cm3": {"900 K": 2900000000000000.0}, "fermi_level_below_the_valence_band_top_eV": {"300 K": [-0.08, -0.02, 0.07, 0.29], "600 K": [-0.23, -0.1, 0.03, 0.28], "900 K": [-0.39, -0.21, -0.02, 0.26]}, "conductivity_mass_in_electron_masses": {"300 K": [0.85, 0.86, 0.88, 1.1], "600 K": [0.91, 0.91, 0.93, 1.1], "900 K": [0.98, 0.99, 1.0, 1.2]}, "seebeck_mass_in_electron_masses": {"300 K": [1.1, 1.1, 1.1, 1.3], "600 K": [1.1, 1.1, 1.2, 1.3], "900 K": [1.2, 1.2, 1.2, 1.4]}, "highest_power_factor_over_relaxation_time_1e10_W_per_m_K2_s": {"300 K": 5.9, "600 K": 16, "900 K": 31}, "doping_at_that_power_factor_per_cm3": {"300 K": 1e+20, "600 K": 3e+20, "900 K": 1e+21}, "seebeck_coefficient_at_that_power_factor_microvolt_per_K": {"300 K": 133, "600 K": 134, "900 K": 114}, "gap_of_these_bands_eV": 1.44}, "structure": {"cell": {"a": 4.315, "c": 31.698}, "sites": [["Cd", "3a", 0, 0, 0], ["Cd", "3a", 0, 0, 0.2222], ["Cd", "3a", 0, 0, 0.4445], ["Se", "3a", 0, 0, 0.0835], ["Se", "3a", 0, 0, 0.3056], ["Se", "3a", 0, 0, 0.5279]], "relaxed_in": "r²SCAN+rVV10", "starting_structure": "a calculated one from the Alexandria database"}, "ground_state": {"method": "r²SCAN+rVV10", "program": "dft", "energy_above_hull_meV_per_atom": 0, "magnetic_order": "none"}, "notes_on_the_results": {"notes": ["The bands are r²SCAN's, corrected by a fit to HSE06's own levels at 36 k-points. Near the edges the fit misses a point that is left out of it by about 2 meV, on average.", "The bands have a gap of 1.44 eV, against a gap of 1.00 eV in r²SCAN with spin–orbit coupling.", "Within 0.3 eV of their top, the valence bands have maxima at Γ (one valley), at Γ (one valley, 0.02 eV lower) and at the zone-boundary point k = (0, 0, 1.5) (one valley, 0.22 eV lower). Here k is in the reciprocal axes of the conventional cell. Valleys with a barrier of under 15 meV between them count as one. Where two bands cross, the interpolation can make the crossing look like a valley.", "The sums count the calculated bands' states within 1.2 eV of the band edges, with BoltzTraP2's limit on the Fermi function's argument (fd._FD_XMAX) set to 60. For the second set, our script finds the mean squared velocity at each energy in bins of 0.005 meV, on up to eight randomly shifted k-meshes.", "BoltzTraP2 interpolated the bands from 373 k-points that symmetry leaves distinct, and misses further points near the edges by about 1 meV. The crystal's lattice planes lie up to 10.6 Å apart, so each k-point near a band edge was put on a line of 16 across the zone, at right angles to those planes. As a check, the sums were repeated with lines of half as many, and with a Fourier series that is smoother from one line to the next, each time with other random shifts. That changes the given tables of Seebeck coefficients and conductivities by 2% or less, with a coefficient's size taken as at least 86 μV/K and at most 500.", "The undoped values hang on the gap, and the coefficient above all on the assumption that electrons and holes have the same relaxation time. At 900 K they hold only for a perfect crystal, since a real one's defects can outnumber so few carriers. At 300 and 600 K so few carriers cross the gap that they aren't given.", "The highest power factor is sought among the dopings of 10¹⁷ to 10²¹ per cm³ that give the coefficient the carriers' own sign, and leave the Fermi level within 0.5 eV of the gap. At 900 K it is still rising at one of those limits.", "The remaining notes are on the crystal's structure and ground state.", "At its size, the gap in r²SCAN+rVV10 is typically 20 to 40% too narrow, by our tests, and can be under half the real one."]}, "run_times": {"this_property": ["r²SCAN single point, 2 runs (6 atoms): 6 s (64 k-points) and 13 s (338 k-points) on 4 vCPUs (AMD EPYC).", "r²SCAN single point with band energies, 2 runs (6 atoms, 64 k-points): 6 s (bands at 3 k-points) and 8 s (bands at 48 k-points) on 4 vCPUs (AMD EPYC).", "r²SCAN+SOC single point with band energies, 2 runs (6 atoms, 64 k-points): 14 s (bands at 42 k-points) and 17 s (bands at 52 k-points) on 16 vCPUs (AMD EPYC).", "r²SCAN+SOC single point with band energies, 4 runs (6 atoms, 64 k-points): from 13 s (bands at 3 k-points) to 16 s (bands at 12 k-points) on 4 vCPUs (AMD EPYC), summing to 57 s.", "Gaussian-process model of a hybrid's correction to the bands, 3 runs: 1 s each on 4 vCPUs (AMD EPYC), summing to 3 s.", "HSE06+SOC single point with band energies, 2 runs (6 atoms, 25 k-points, light settings): 1.9 min (bands at 13 k-points) and 2.4 min (bands at 18 k-points) on 16 vCPUs (AMD EPYC).", "r²SCAN+SOC single point with band energies, 3 runs (6 atoms, 64 k-points): from 41 s to 44 s (both of those: bands at 98 k-points) on 16 vCPUs (Intel Xeon), summing to 2.1 min.", "BoltzTraP2, band interpolation and Boltzmann transport, 3 runs (6 atoms, 16 bands): from 52 s (373 irreducible k-points) to 69 s (209 irreducible k-points) on 4 vCPUs (AMD EPYC), summing to 3.1 min.", "BoltzTraP2, band interpolation and search for valleys (6 atoms, 16 bands, 84 irreducible k-points): 18 s on 4 vCPUs (AMD EPYC).", "Together these used 2.2 vCPU-hours."]}}